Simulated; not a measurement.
{"formula": "SrSnF6", "space_group": "R-3", "property": "relaxed structure and formation energy", "method": {"name": "r²SCAN", "program": "dft", "known_error": "On oxides and halides in our tests, it missed measured formation enthalpies by 0.07 eV per atom and volumes by 1% on average. Its competing phases and elements may have used any of our builds. Put on one zero, their energies agreed within 0.13 meV per atom in nine of ten, but about one magnetic run in fifty ended in another state."}, "notes": ["The values with spin–orbit coupling rest on a further run, with no atom moved. All the others leave it out.", "The hull is built from a list of measured and predicted phases of these elements, in the same method. Most of those were relaxed by a learned potential and then loosely by DFT, which in a few left the potential's cell as it was.", "The formation energy is relative to fcc Sr (ferromagnetic in r²SCAN, unlike the real metal; the moments lower that metal by about 8 meV per Sr atom), grey Sn and F₂ molecules.", "The gap of a halide in r²SCAN is typically 25 to 35% too narrow, by our tests."], "values": {"formation_energy_eV_per_atom": -3.319, "energy_above_hull_meV_per_atom": 16, "cohesive_energy_eV_per_atom": 4.61, "band_gap_eV": 6.71, "gap_is_direct": true, "least_direct_gap_eV": 6.71, "density_g_per_cm3": 3.33, "volume_Å3_per_atom": 19.95, "magnetic_order": "none", "formation_energy_with_spin_orbit_eV_per_atom": -3.316, "band_gap_with_spin_orbit_eV": 6.7, "least_direct_gap_with_spin_orbit_eV": 6.7, "dimensions_of_bonding": 3, "is_polar": false, "nearest_neighbours_Å": {"Sn–F": 1.97, "Sr–F": 2.41}, "neighbours": {"Sr": "6 F at 2.41 Å [SrF₆ octahedron]", "Sn": "6 F at 1.97 Å [SnF₆ octahedron]", "F": "1 Sn at 1.97 Å and 1 Sr at 2.41 Å"}, "lowest_mixture_of_other_formulas": [{"formula": "Sr2SnF8", "space_group": "C2/m", "share_of_atoms": 0.688, "formation_energy_eV_per_atom": -3.574, "structure_is_from": "Alexandria"}, {"formula": "SnF4", "space_group": "I4/mmm", "share_of_atoms": 0.312, "formation_energy_eV_per_atom": -2.623, "structure_is_from": "the Materials Project"}], "energy_above_that_mixture_meV_per_atom": -43}, "structure": {"cell": {"a": 6.03, "c": 15.206}, "sites": [["Sr", "3a", 0, 0, 0], ["Sn", "3b", 0, 0, 0.5], ["F", "18f", 0.0353, 0.4504, 0.2416]], "relaxed_in": "r²SCAN", "before_relaxation": {"source": "a guess, made by putting other elements into another crystal's structure, and relaxing or resizing it with learned potentials", "space_group": "R-3", "cell": {"a": 6.01, "c": 15.424}, "sites": [["Sr", "3a", 0, 0, 0], ["Sn", "3b", 0, 0, 0.5], ["F", "18f", 0.034, 0.4489, 0.2409]]}}, "notes_on_the_results": {"notes": ["DFT reaches this structure both by itself and after a learned potential has taken the relaxation's first steps. No distortion of lower symmetry was looked for, except any that an order of spins or orbitals brings, so the crystal may be unstable against one.", "Through its 6 F, Sr shares corners with 6 Sn. Through its 6 F, Sn shares corners with 6 Sr.", "The crystal lies 16 meV per atom above another structure of this formula, one from our own calculations in space group P4_2/m. That structure has a formation energy of −3.335 eV per atom and 14.6 Å³ per atom, and is listed with 16 atoms in its primitive cell. On its own mesh of k-points, that structure's gap is 6.2 eV in r²SCAN.", "The relaxed crystal is itself among the listed phases, one built by analogy with a form of CaSnF₆.", "No moments survive from a start with parallel spins.", "The band gap is direct, at Γ."]}, "run_times": {"relaxation_and_ground_state": ["The learned potential PET-MAD, first guess at the structure, which DFT may not use (8 atoms): 15 s on 4 vCPUs (AMD EPYC).", "r²SCAN single point, 4 runs (8 atoms): from 5 s (50 k-points) to 8 s (6×6×6 k-mesh) on 4 vCPUs, summing to 25 s.", "r²SCAN relaxation, 3 runs (8 atoms): from 5 s (50 k-points, 3 steps) to 12 s (4×4×4 k-mesh, 12 steps) on 4 vCPUs, summing to 26 s.", "r²SCAN single point with band energies, 2 runs (8 atoms, 4×4×4 k-mesh): 5 s (bands at 3 k-points) and 9 s (bands at 80 k-points) on 4 vCPUs (Intel Xeon).", "r²SCAN+SOC single point with band energies (8 atoms, 50 k-points, bands at 9 k-points): 12 s on 4 vCPUs (Intel Xeon).", "Together these used 6.1 vCPU-minutes."]}}